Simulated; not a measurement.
{"formula": "TeO3", "space_group": "Pnma", "property": "Seebeck coefficient against doping and temperature", "of": {"carriers": "electrons"}, "method": {"name": "Boltzmann equation at a constant relaxation time, on r²SCAN's bands with spin–orbit coupling", "program": "The DFT code and BoltzTraP2 26.3.1", "known_error": "In our only tests with gaps over 1 eV in r²SCAN, on three oxides and TiCoSb, whose gaps reach 2.2 eV, it fell short of all 14 measured coefficients, typically by a third."}, "notes": ["BoltzTraP2 interpolated the bands from 160 k-points that symmetry leaves distinct, and misses further points near the edges by about 2 meV.", "Each mass is that of one parabolic band with as many electrons and the same conductivity or Seebeck coefficient.", "The values without an axis are for grains of all orientations side by side.", "While one sign of carrier conducts, the coefficient depends on how the relaxation time changes with energy, and not on its length. The second set of values has scattering in proportion to the density of states, which in doped crystals missed measurements by more, nearly always falling short, and sometimes had the wrong sign.", "The highest power factor is sought among the dopings of 10¹⁷ to 10²¹ per cm³ that give the coefficient the carriers' own sign, and leave the Fermi level within 0.5 eV of the gap.", "Doping only moves the Fermi level in the static crystal's bands, which is crude at 10²¹ per cm³. Phonon drag and polarons are left out, and whether the crystal can be so doped or so heated isn't calculated.", "The remaining notes are on the crystal's structure and ground state.", "The gap in r²SCAN is typically 20 to 30% too narrow, by our tests."], "values": {"net_doping_per_cm3": [1e+18, 1e+19, 1e+20, 1e+21], "seebeck_coefficient_microvolt_per_K": {"300 K": [-435, -242, -88, -23], "600 K": [-529, -333, -153, -48], "900 K": [-586, -389, -202, -72]}, "seebeck_coefficient_with_scattering_by_density_of_states_microvolt_per_K": {"300 K": [-381, -193, -54, -8], "600 K": [-473, -278, -106, -20], "900 K": [-527, -330, -147, -34]}, "seebeck_coefficient_by_axis_microvolt_per_K": {"a": {"300 K": [-436, -243, -89, -25], "600 K": [-531, -334, -155, -50], "900 K": [-589, -392, -205, -75]}, "b": {"300 K": [-435, -242, -87, -22], "600 K": [-528, -332, -153, -47], "900 K": [-585, -388, -201, -71]}, "c": {"300 K": [-434, -241, -87, -23], "600 K": [-528, -331, -152, -46], "900 K": [-584, -387, -199, -70]}}, "conductivity_over_relaxation_time_1e18_per_ohm_m_s": {"300 K": [0.042, 0.42, 3.9, 30], "600 K": [0.04, 0.39, 3.7, 29], "900 K": [0.037, 0.37, 3.6, 29]}, "conductivity_over_relaxation_time_by_axis_1e18_per_ohm_m_s": {"a": {"300 K": [0.043, 0.42, 4.0, 32], "600 K": [0.04, 0.4, 3.8, 32], "900 K": [0.038, 0.38, 3.7, 31]}, "b": {"300 K": [0.046, 0.46, 4.3, 32], "600 K": [0.043, 0.43, 4.1, 31], "900 K": [0.04, 0.4, 3.9, 31]}, "c": {"300 K": [0.038, 0.38, 3.5, 25], "600 K": [0.035, 0.35, 3.3, 25], "900 K": [0.033, 0.33, 3.2, 25]}}, "fermi_level_above_the_conduction_band_bottom_eV": {"300 K": [-0.07, 0.0, 0.11, 0.46], "600 K": [-0.19, -0.07, 0.09, 0.45], "900 K": [-0.33, -0.15, 0.05, 0.44]}, "conductivity_mass_in_electron_masses": {"300 K": [0.66, 0.67, 0.72, 0.95], "600 K": [0.71, 0.72, 0.75, 0.96], "900 K": [0.76, 0.76, 0.79, 0.97]}, "seebeck_mass_in_electron_masses": {"300 K": [0.63, 0.64, 0.66, 0.78], "600 K": [0.66, 0.66, 0.68, 0.81], "900 K": [0.68, 0.68, 0.7, 0.83]}, "highest_power_factor_over_relaxation_time_1e10_W_per_m_K2_s": {"300 K": 3.2, "600 K": 8.9, "900 K": 16}, "doping_at_that_power_factor_per_cm3": {"300 K": 5e+19, "600 K": 1e+20, "900 K": 3e+20}, "seebeck_coefficient_at_that_power_factor_microvolt_per_K": {"300 K": -130, "600 K": -131, "900 K": -129}, "gap_of_these_bands_eV": 1.9}, "structure": {"cell": {"a": 5.201, "b": 7.252, "c": 5.006}, "sites": [["Te", "4a", 0, 0, 0], ["O", "4c", 0.0255, 0.25, 0.1231], ["O", "8d", 0.1907, 0.0608, 0.6848]], "relaxed_in": "r²SCAN", "starting_structure": "a calculated one from the Materials Project"}, "ground_state": {"method": "r²SCAN", "program": "dft", "energy_above_hull_meV_per_atom": 17, "magnetic_order": "none"}, "notes_on_the_results": {"notes": ["The bands have a gap of 1.90 eV, against a gap of 1.90 eV without spin–orbit coupling.", "Within 0.3 eV of their bottom, the conduction bands have minima at Γ (one valley).", "The remaining notes are on the crystal's structure and ground state.", "The crystal lies 17 meV per atom above another structure of this formula, a measured one (COD 7035629) in space group R-3c."]}, "run_times": {"this_property": ["r²SCAN+SOC single point with band energies, 4 runs (16 atoms, 72 k-points): from 11 s (bands at 4 k-points) to 21 s (bands at 113 k-points) on 16 vCPUs (AMD EPYC), summing to 61 s.", "BoltzTraP2, band interpolation and Boltzmann transport (16 atoms, 15 bands, 160 irreducible k-points): 13 s on 4 vCPUs (Intel Xeon).", "BoltzTraP2, band interpolation and search for valleys (16 atoms, 15 bands, 160 irreducible k-points): 8 s on 4 vCPUs (Intel Xeon).", "Together these used 18 vCPU-minutes."]}}